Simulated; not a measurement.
{"step": "CH2OH* → HCHO* + H*", "face": "IrSi(011)", "about": "Part of a network of reactions for the thermal atomic layer deposition of IrSi on itself. The slab was cut from the crystal at rev-vdW-DF2's lattice (a = 5.556, b = 3.295, c = 6.265 Å), and is 7.4 Å thick, with its lowest 50% of atoms held and Si outermost. In rev-vdW-DF2 it had the lowest surface energy, by only 1 to 3%, of 38 endings of 9 low-index faces that aren't polar, each in its smallest cell, at chemical potentials midway between those of the film's equilibria with its two neighbouring solids. In rev-vdW-DF2's tests of this slab with Cl, CO and an adatom, a finer k-mesh than the energies' moved an energy of adsorption by up to 0.03 eV (1.6%), and more held layers by 0.07 eV (4.1%), where the percentages are of those energies' mean size.", "method": "Plane-wave PAW DFT in our DFT code. rev-vdW-DF2 made the structures and vibrations, from starts that learned potentials proposed, and r²SCAN+rVV10, optB88-vdW and RPBE are single points on those structures. optB88-vdW is close kin to rev-vdW-DF2, so their agreement shows little, and RPBE has no dispersion, so it binds large fragments too weakly. A star marks what is adsorbed. Each fragment is alone in its cell on a clean face, where a film that grows is crowded and rough. Energies are electronic, with no zero-point energy unless they say so. The slab is Ir48Si48, with its lowest 48 atoms held, in a cell of 1.57 nm² by 22.5 Å, with a dipole correction. Its k-mesh is 2×2 shifted for structures and 2×2 shifted for energies, which are extrapolated from a Gaussian smearing of 0.2 eV. Each energy had a search for lower electronic states. rev-vdW-DF2's also tested for a magnet, and the other methods have spin only where it found one. Wavenumbers are with the slab held still, so by the reduced mass the stretch of a bond to one of its atoms is too low, by up to about half where that atom is much the lighter. Reactants and products are each at their lowest found, and apart, from runs that aren't among those timed here. Atoms count as bonded within 1.22 times the sum of their covalent radii plus 0.1 Å, and hollows of different stacking aren't told apart.", "search": "The learned potential PET-MAD began 18 scans and 40 guesses with the bonds half made, and refined the lowest, which it also tried at 24 other places. Another learned potential climbed from 32 copies of the lowest tops. DFT tried 3 of the lowest paths, and a lower one may exist. Moves between sites and conformers are taken to be faster than the step. One calculator jumped between all these structures, which is the likely cause of any warning on its trajectory's energy.", "known_errors": ["Against 15 barriers of small molecules on Ru, Rh, Ir and NiAl, derived from measurements (three are those of functionals that match molecular beams, one of them RPBE), the mean absolute error was 0.41 eV (46% of the mean size) in rev-vdW-DF2, 0.50 (55%) in r²SCAN+rVV10, 0.35 (39%) in optB88-vdW and 0.16 (18%) in RPBE. On average rev-vdW-DF2 put the 7 from the gas 0.56 eV (77%) too low, the 5 splittings on the surface 0.29 eV (31%) too low and the 3 recombinations 0.28 eV (22%) too high. In rev-vdW-DF2, 29 differences between them of over 0.2 eV (0.87 on average) were 58% off, and 86% had the right sign. So rev-vdW-DF2 missed our pass mark (0.2 eV and 25%, with differences under 50% off and 85% right in sign). RPBE met it. Trends between faces are barely tested. No measured case had a halogen, a precursor or a large ligand, or was on Mo or a silicide.", "A random 162 steps were searched again on PET-MAD alone, about three times as hard and from another seed. In rev-vdW-DF2 its top was over 0.1 eV lower (about 14% of a typical barrier) in 24, and that much higher in 11. Only 10 of the lower ones were converged saddles that lead to the products, and those were at most 0.5 eV lower.", "As a test of the program alone, VASP made r²SCAN+rVV10 single points on the same structures for 1099 steps of smaller fragments without spin. Its barriers differed from our DFT code's by a mean 0.004 eV (0.6% of their mean size), and by at most 0.03."], "outcome": "The top is a saddle that was converged on DFT's forces, with a negative curvature along its mode. DFT relaxations from its two sides gave the structures before and after it. Those could stop at 0.05 eV/Å, so either may be a shelf and no true minimum.", "top_above_the_reactants_eV": {"rev-vdW-DF2": 0.45, "r²SCAN+rVV10": 0.5, "optB88-vdW": 0.51, "RPBE": 0.52, "range": "0.07 eV, 14% of their mean size (0.06 eV without RPBE)"}, "reaction_energy_eV": {"rev-vdW-DF2": -0.67, "r²SCAN+rVV10": -0.78, "optB88-vdW": -0.64, "RPBE": -0.64, "range": "0.14 eV, 21% of their mean size (0.14 eV without RPBE)", "signs": "agree"}, "rates": {"about": "By transition-state theory, at kT/h over the highest in free energy of the top and the two sides, with no tunnelling, diffusion or count of equivalent paths. Where two fragments meet, a constant is per site, and is to be multiplied by both coverages. The adsorbate's atoms vibrate harmonically on a rigid slab, with imaginary modes and those under 50 cm⁻¹ raised to that, which understates the entropy of what is loosely bound.", "°C": [200, 300, 400], "forward": {"rev-vdW-DF2_zero_point_change_to_the_top_eV": -0.16, "rev-vdW-DF2_prefactor_over_the_top_at_300_°C_per_s": "3.3e+12", "log10_rate_constant_per_s": {"rev-vdW-DF2": [9.4, 10.0, 10.4], "r²SCAN+rVV10": [8.8, 9.5, 10.0], "optB88-vdW": [8.8, 9.5, 9.9], "RPBE": [8.7, 9.3, 9.8], "range": [0.7, 0.7, 0.6], "range_without_RPBE": [0.6, 0.5, 0.5]}}, "backward": {"rev-vdW-DF2_zero_point_change_to_the_top_eV": -0.05, "rev-vdW-DF2_prefactor_over_the_top_at_300_°C_per_s": "4.7e+12", "log10_rate_constant_per_s": {"rev-vdW-DF2": [1.2, 3.2, 4.7], "r²SCAN+rVV10": [-0.6, 1.8, 3.4], "optB88-vdW": [0.9, 3.0, 4.4], "RPBE": [0.8, 2.9, 4.3], "range": [1.8, 1.4, 1.3], "range_without_RPBE": [1.8, 1.4, 1.3]}}}, "in_rev-vdW-DF2": {"apart": {"CH2OH*": "C to 1 Ir; O to 1 Si", "HCHO*": "C to 1 Ir and 1 Si; O to 1 Si", "H*": "H to 1 Ir"}, "along_the_path": {"before": {"eV_against_the_top_on_the_structures_mesh": -0.46, "parting_O4–H5_Å": 0.98, "bonded": "C to 1 Ir; O to 1 Si"}, "top": {"eV_against_the_top_on_the_structures_mesh": 0.0, "parting_O4–H5_Å": 1.26, "bonded": "C to 1 Ir; O to 1 Si; H to 1 Ir"}, "after": {"eV_against_the_top_on_the_structures_mesh": -0.93, "parting_O4–H5_Å": 2.55, "bonded": "C to 1 Ir and 1 Si; O to 1 Si; H to 1 Ir"}}, "at_the_top": {"bonds_to_the_slab_Å": {"C1–Ir(s)": [2.14], "O4–Si(s)": [1.79], "H5–Ir(s)": [1.98]}, "own_bonds_Å": {"C1–H2": 1.1, "C1–H3": 1.1, "C1–O4": 1.5}, "bader_charge_e": -0.53, "bader_charges_e": {"C1": 0.22, "H2": 0.05, "H3": 0.04, "O4": -1.17, "H5": 0.33}, "work_function_eV": {"clean": 4.95, "with_it": 4.83}, "d_band_centre_of_the_bonded_atoms_when_clean_eV": -2.11, "largest_move_of_a_slab_atom_Å": 0.23, "wavenumbers_cm-1": "1292i 173 214 267 463 575 728 775 985 1145 1175 1307 1399 2941 3030", "structure_Å": "C1 0.00 0.00 1.39; H2 -0.05 0.81 2.12; H3 0.83 -0.68 1.63; O4 -1.26 -0.78 1.59; H5 -1.26 -1.88 0.97; Ir(s) 0.04 0.75 -0.62; Si(s) -2.00 -0.34 0.03; Ir(s) -2.07 -2.71 -0.63"}}, "run_times": ["a search for a fragment's poses with the learned potential PET-MAD (101 atoms): 125 s on 16 vCPUs (AMD EPYC).", "a search for a step's saddles with the learned potential PET-MAD (101 atoms): 1,062 s on 16 vCPUs (AMD EPYC).", "rev-vdW-DF2 search for a saddle and its ends in our DFT code, with the learned potential PET-MAD choosing the steps (101 atoms): 1,260 s on 16 vCPUs (AMD EPYC).", "rev-vdW-DF2 relaxation of a slab in our DFT code (96 atoms): 55 s on 16 vCPUs (AMD EPYC).", "rev-vdW-DF2 single point on a slab in our DFT code, with a search for lower electronic states, 3 runs (96 to 101 atoms): 24 to 281 s each on 16 vCPUs (AMD EPYC).", "r²SCAN+rVV10 single point on a slab in our DFT code, with a search for lower electronic states, 2 runs (96 to 101 atoms): 126 to 414 s each on 16 vCPUs (AMD EPYC, Intel Xeon).", "optB88-vdW single point on a slab in our DFT code, with a search for lower electronic states, 2 runs (96 to 101 atoms): 24 to 54 s each on 16 vCPUs (AMD EPYC, Intel Xeon).", "RPBE single point on a slab in our DFT code, with a search for lower electronic states, 2 runs (96 to 101 atoms): 22 to 26 s each on 16 vCPUs (AMD EPYC).", "searches for saddles and their ends with a learned potential, and not DFT (101 atoms): 17 s on one shared H100.", "rev-vdW-DF2 force constants of an adsorbate by finite differences in our DFT code (101 atoms): 767 s on 16 vCPUs (Intel Xeon)."]}